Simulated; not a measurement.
{"formula": "ZrCoBi", "space_group": "F-43m", "property": "elastic stiffness", "method": {"name": "r²SCAN, from the stresses under strains of about 1% with the atoms relaxed, at 0 K", "program": "dft", "known_error": "In our tests of r²SCAN on semiconductors and insulators without moments, the bulk modulus was typically 6% from the measured one (167 crystals), and the shear modulus 4%, mostly too high (57)."}, "notes": ["The constants are the independent ones, in Voigt's notation.", "The first three moduli are a polycrystal's, as Hill's means of Reuss's and Voigt's bounds, and they give the sound speeds and the Debye temperature. The hydrostatic bulk modulus is a single crystal's, in the limit of zero pressure. The minimum conductivity is Cahill's estimate of what vibrations alone would carry in the same solid fully disordered, at high temperature, and isn't the crystal's.", "An elastically stable crystal can still have unstable vibrations.", "The values leave out spin–orbit coupling."], "caution": "The crystal's structure or ground state is in some doubt; see the notes after the results.", "values": {"bulk_modulus_GPa": 131, "shear_modulus_GPa": 70.0, "young_modulus_GPa": 178, "poisson_ratio": 0.27, "elastically_stable": true, "elastic_constants_GPa": {"C11": 260, "C12": 66.1, "C44": 56.3}, "density_g_per_cm3": 10.1, "hydrostatic_bulk_modulus_GPa": 131, "bulk_modulus_bounds_GPa": [131, 131], "shear_modulus_bounds_GPa": [67.6, 72.5], "universal_anisotropy_index": 0.36, "bulk_over_shear_modulus": 1.86, "young_moduli_along_x_y_z_GPa": [233, 233, 233], "linear_compressibilities_along_x_y_z_per_TPa": [2.55, 2.55, 2.55], "longitudinal_sound_speed_km_per_s": 4.71, "transverse_sound_speed_km_per_s": 2.64, "mean_sound_speed_km_per_s": 2.93, "debye_temperature_K": 323, "minimum_lattice_thermal_conductivity_W_per_m_K": 0.76}, "measured": ["Measured: Debye temperature 314 K (polycrystal, 295 K, from elastic constants, ultrasonic speeds of sound).", "Measured: Poisson's ratio 0.278 (polycrystal, 295 K, ultrasonic speeds of sound).", "Measured: longitudinal speed of sound 4.613 km/s (polycrystal, 295 K, ultrasonic speeds of sound).", "Measured: mean speed of sound 2.8 km/s (polycrystal).", "Measured: mean speed of sound 2.849 km/s (polycrystal, 295 K, ultrasonic speeds of sound).", "Measured: transverse speed of sound 2.558 km/s (polycrystal, 295 K, ultrasonic speeds of sound)."], "structure": {"cell": {"a": 6.184}, "sites": [["Zr", "4a", 0, 0, 0], ["Co", "4c", 0.25, 0.25, 0.25], ["Bi", "4b", 0.5, 0.5, 0.5]], "relaxed_in": "r²SCAN", "starting_structure": "a calculated one from the Materials Project"}, "ground_state": {"method": "r²SCAN", "program": "dft", "energy_above_hull_meV_per_atom": 0, "magnetic_order": "none"}, "notes_on_the_results": {"notes": ["The remaining notes are on the crystal's structure and ground state.", "Spin–orbit coupling narrows the gap in r²SCAN little, if at all. In our tests on such compounds of Pb, Bi or Po, that gap was typically 20 to 30% narrower than HSE06's, which may itself be too wide."]}, "run_times": {"this_property": ["r²SCAN relaxation in a fixed cell for the elastic constants, 2 runs (3 atoms, 7×7×7 k-mesh, 5 steps): 34 to 35 s each on 4 vCPUs (Intel Xeon)."]}}